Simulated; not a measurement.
{"title": "H* + H* → H₂(g), at two bonded surface atoms (Ga–H and P–H) on GaAs(110)", "sort": "recombinative desorption", "process": "epitaxy on GaAs from the vapour, or its doping, pretreatment or contamination", "equation": "H* + H* → H₂(g)", "surface": "GaAs(110): unreconstructed, and the face of cleavage rather than the usual one of growth. It is clean but for the reacting site. The site is two bonded surface atoms (Ga and P), which each bear H. In the equation, * marks a group on the surface.", "series": [{"series": "recombinative desorption, as the site's atoms change (reaction: H* + H* → H₂(g); crystal: GaAs; face: (110); cover of the other sites: none; site: two bonded surface atoms)", "what_changes": "the site's atoms", "here": "at two bonded surface atoms (Ga–H and P–H)"}, {"series": "recombinative desorption, as the reaction changes (crystal: GaAs; face: (110); cover of the other sites: none; site: two bonded surface atoms; site's atoms: Ga and P)", "what_changes": "the reaction", "here": "H* + H* → H₂(g), at two bonded surface atoms (Ga–H and P–H)"}], "method": {"slab": "The slab has 5 atomic layers, and was built at the bulk's r²SCAN+rVV10 lattice constants. Its lowest layer is held, as is the underside's ending of H. The top's reconstruction and cover were chosen, and weren't tested against others. For this record DFT relaxed all but the 24 held atoms of the slab's 74 (Ga₃₀As₂₉PH₁₄), in a periodic cell of 11.98 by 11.30 Å at 90° (1.35 nm²) that is 25 Å high.", "dft": "Plane-wave PAW DFT in our DFT code, with a cutoff of 510 eV (around which the plane waves fade out), a 2×2 mesh of k-points shifted from Γ by 0.5 and 0.5 of a step, Gaussian smearing of 0.02 eV and a dipole correction. Each gas is one molecule in a box, at the same cutoff. Structures were converged on r²SCAN+rVV10's own forces, to 0.03 eV/Å unless a doubt says otherwise, by our optimiser, in which a learned potential only chooses the next point. Each energy is then a single point with a search for lower electronic states, magnetic ones included. The values in HSE06-D3(BJ), rev-vdW-DF2, RPBE and ωB97M-V are such single points on r²SCAN+rVV10's structures, and not those methods' own minima or saddles. RPBE has no dispersion term, so can put a state that dispersion binds, as it does a large adsorbed molecule, far too high.", "search": "Paths were searched with the potential PET-MAD (PET-MAD-S 1.6, learned from r²SCAN without spin), with D3(BJ) added. From 1 choice of reacting atoms it relaxed 95 poses with the bonds half made, tried to climb from 1 of them to saddles, and drove the bonds from 10 other starts, and found 11 paths, repeats included. One of the lowest paths was then tried in DFT. Each saddle has a negative curvature in DFT, and was followed down on both sides. A lower path, or another reaction altogether, may exist.", "zero_point_terms": "They are harmonic, from the vibrations of 8 atoms at and around the reacting bonds, with all the others held. Each is for r²SCAN+rVV10's own states, and needn't suit a method whose value is between others.", "warnings": "The optimiser's points go through the program's interface for dynamics, which can warn of a trajectory's energy whenever the search jumps to an unrelated structure. A real change of electronic state at a given structure shows against its single point, and is then listed as a doubt."}, "known_errors": ["This sort of step missed our check against measurements. Against 6 measured barriers to the desorption of H₂ from Si, Ge and diamond, and of HCl and HBr from Ge, with zero-point terms added and the lowest of our mechanisms for each, r²SCAN+rVV10 was off by 0.33 eV on average (15% of their mean size), and too high in 4. On the same structures the error was 0.34 eV (15%) in HSE06-D3(BJ), 0.43 eV (19%) in rev-vdW-DF2, 0.49 eV (21%) in RPBE. Of 8 differences over 0.3 eV between those cases, r²SCAN+rVV10 had the right sign in 8, and was off by 0.63 eV (39%) on average. Most of the references rest on desorption peaks with an assumed prefactor, and are uncertain by about 15%. The largest misses, on diamond, are each for one mechanism. ", "In 94 random steps of this kind, a second search with two to four times the tries found a path more than 0.1 eV lower, or one with no barrier, in 6, where barriers averaged 1.0 eV. Six slower ones hadn't ended, and neither search can find a mechanism that wasn't among its routes.", "On our structures, mostly of non-metals, VASP's single points repeated 133 of r²SCAN+rVV10's barriers to 0.008 eV on average (1% of their mean size), and 159 reaction energies to 0.012 eV (1%). A finer k-mesh moved such values by under 0.01 eV on average (under 1%), and by 0.17 eV at most.", "Energies are electronic ones, extrapolated to no smearing, with no zero-point, thermal or entropy terms and no spin–orbit coupling. They hold for this slab and coverage, and the slab's size wasn't varied for this case."], "doubts": ["Some of these results are doubtful; see the notes after them."], "reacting_bonds": {"site_and_mechanism": "the two groups join and leave", "bonds_to_form": ["H73–H74"], "bonds_to_break": ["Ga5–H73", "P2–H74"]}, "outcome": "One saddle was found on the path.", "values": [{"quantity": "barrier", "definition": "The energy of the saddle less that of the surface before the step. The path itself starts 0.64 eV above the latter, and no barrier between those two was calculated.", "eV": {"r²SCAN+rVV10": 1.7, "HSE06-D3(BJ)": 1.77, "rev-vdW-DF2": 1.63, "RPBE": 1.62, "ωB97M-V": 1.96}, "agreement": "The slab's 4 methods with dispersion span 0.33 eV, or 19% of r²SCAN+rVV10's value.", "zero_point_term_to_add_eV": {"r²SCAN+rVV10": -0.1}}, {"quantity": "reverse barrier", "definition": "The energy of the saddle less that of the path's end.", "eV": {"r²SCAN+rVV10": 1.28, "HSE06-D3(BJ)": 1.33, "rev-vdW-DF2": 1.33, "RPBE": 1.38, "ωB97M-V": 1.52}, "agreement": "The slab's 4 methods with dispersion span 0.24 eV, or 19% of r²SCAN+rVV10's value.", "zero_point_term_to_add_eV": {"r²SCAN+rVV10": -0.02}}, {"quantity": "reaction energy", "definition": "The energy of the products apart less that of the surface before the step. It's negative where the step releases energy. The surface after is the lowest of 2 relaxed forms.", "eV": {"r²SCAN+rVV10": 0.51, "HSE06-D3(BJ)": 0.55, "rev-vdW-DF2": 0.35, "RPBE": 0.18, "ωB97M-V": 0.56}, "agreement": "The slab's 4 methods with dispersion agree on the sign, and span 0.21 eV, or 41% of r²SCAN+rVV10's value. RPBE, without dispersion, has the same sign as r²SCAN+rVV10.", "zero_point_term_to_add_eV": {"r²SCAN+rVV10": -0.14}}, {"quantity": "reaction energy before anything leaves", "definition": "The energy of the path's end less that of the surface before the step.", "eV": {"r²SCAN+rVV10": 0.42, "HSE06-D3(BJ)": 0.44, "rev-vdW-DF2": 0.3, "RPBE": 0.25, "ωB97M-V": 0.44}, "agreement": "The slab's 4 methods with dispersion agree on the sign, and span 0.14 eV, or 33% of r²SCAN+rVV10's value. RPBE, without dispersion, has the same sign as r²SCAN+rVV10.", "zero_point_term_to_add_eV": {"r²SCAN+rVV10": -0.08}}, {"quantity": "desorption energy of what leaves", "definition": "The energy of the products apart less that of the path's end. It includes the surface's relaxation afterwards, and no barrier to it was searched for.", "eV": {"r²SCAN+rVV10": 0.08, "HSE06-D3(BJ)": 0.11, "rev-vdW-DF2": 0.05, "RPBE": -0.07, "ωB97M-V": 0.12}, "agreement": "The slab's 4 methods with dispersion agree on the sign, and span 0.07 eV. RPBE, without dispersion, has the opposite sign to r²SCAN+rVV10.", "zero_point_term_to_add_eV": {"r²SCAN+rVV10": -0.05}}], "rate_constants": {"about": "log₁₀ of rates in s⁻¹ over one saddle at one site, by harmonic transition-state theory. Each takes its method's energies, and r²SCAN+rVV10's quantum vibrations of the atoms that the zero-point terms cover, with those under 50 cm⁻¹ raised to that. The spread is that of the methods with dispersion. It isn't the whole error, since tunnelling, other paths, anharmonic motion and the other atoms' entropy are left out. None is given where a barrier is too low for the theory, or from a molecule that the method binds by under 3kT. They haven't been checked against measurements, and aren't rates of growth or etching.", "tables": [{"of": "From the surface before the step over the saddle.", "rates": [{"celsius": 400, "log10_per_second": {"r²SCAN+rVV10": 1.1, "HSE06-D3(BJ)": 0.6, "rev-vdW-DF2": 1.7, "RPBE": 1.7, "ωB97M-V": -0.9}, "spread_in_decades": 2.6}, {"celsius": 550, "log10_per_second": {"r²SCAN+rVV10": 3.3, "HSE06-D3(BJ)": 2.9, "rev-vdW-DF2": 3.8, "RPBE": 3.8, "ωB97M-V": 1.7}, "spread_in_decades": 2.1}, {"celsius": 700, "log10_per_second": {"r²SCAN+rVV10": 4.9, "HSE06-D3(BJ)": 4.5, "rev-vdW-DF2": 5.3, "RPBE": 5.3, "ωB97M-V": 3.5}, "spread_in_decades": 1.8}]}]}, "states": {"about": "All of these are r²SCAN+rVV10's, unless a key names another method. An atom's number is its place in the cell, and a bonded neighbour is any atom within about 1.3 times the sum of the covalent radii, which at a saddle can be a mere contact. Energies count from the surface before the step, with any arriving gas far away. An imaginary wavenumber is from DFT's curvature along a direction that the optimiser's model gave, so its size is a lower limit. Stiff vibrations are the harmonic ones above 1300 cm⁻¹, of the atoms around the reacting bonds alone. A slab's gap and edges are those of the whole thin slab at its k-points, surface states and underside included, so they aren't the material's own. Those points omit Γ, so they can overstate even the slab's gap, and serve only to compare states. Where a molecule has no bound empty level, its LUMO is a state of its box. The dipole is the whole cell's, and is positive where its positive end is on top.", "in_order": [{"state": "the surface before the step", "is": "a minimum", "energy_eV": 0.0, "lengths_Å": {"H73–H74": 3.68, "Ga5–H73": 1.55, "P2–H74": 1.42}, "stiff_vibrations_per_cm": [1941, 2391], "bonded_neighbours_Å": {"P2": "H74 1.42, Ga4 2.36, Ga14 2.38, Ga5 2.47", "Ga5": "H73 1.55, As17 2.46, As3 2.46, P2 2.47", "H73": "Ga5 1.55", "H74": "P2 1.42"}, "bader_charges_e": {"P2": -0.12, "Ga5": 0.89, "H73": -0.35, "H74": -0.49}, "gap_eV": {"r²SCAN+rVV10": 1.79, "HSE06-D3(BJ)": 2.18}, "band_edges_from_the_vacuum_eV": {"r²SCAN+rVV10": {"highest_filled": -5.45, "lowest_empty": -3.66}, "HSE06-D3(BJ)": {"highest_filled": -5.63, "lowest_empty": -3.45}}, "dipole_e_Å": -0.09}, {"state": "the path's start", "is": "a minimum", "energy_eV": 0.64, "lengths_Å": {"H73–H74": 3.57, "Ga5–H73": 1.55, "P2–H74": 1.42}}, {"state": "the saddle", "is": "a saddle", "energy_eV": 1.7, "lengths_Å": {"H73–H74": 1.14, "Ga5–H73": 1.68, "P2–H74": 1.72}, "angles_deg": {"Ga5–H73–H74": 75, "P2–H74–H73": 167}, "imaginary_wavenumber_per_cm": 1145, "stiff_vibrations_per_cm": [1359, 1621], "bonded_neighbours_Å": {"P2": "H74 1.72, Ga4 2.32, Ga14 2.37, Ga5 2.71", "Ga5": "H73 1.68, H74 1.77, As17 2.39, As3 2.40, P2 2.71", "H73": "Ga5 1.68", "H74": "P2 1.72, Ga5 1.77"}, "bader_charges_e": {"P2": -0.73, "Ga5": 0.82, "H73": -0.3, "H74": 0.04}, "gap_eV": {"r²SCAN+rVV10": 1.8, "HSE06-D3(BJ)": 2.19}, "dipole_e_Å": -0.13}, {"state": "the path's end", "is": "a minimum", "energy_eV": 0.42, "lengths_Å": {"H73–H74": 0.75, "Ga5–H73": 2.76, "P2–H74": 3.47}, "stiff_vibrations_per_cm": [4326], "bonded_neighbours_Å": {"P2": "Ga4 2.33, Ga5 2.33, Ga14 2.37", "Ga5": "P2 2.33, As17 2.41, As3 2.43", "H73": "H74 0.75", "H74": "H73 0.75"}, "bader_charges_e": {"P2": -0.81, "Ga5": 0.76, "H73": 0.01, "H74": -0.01}, "gap_eV": {"r²SCAN+rVV10": 1.74, "HSE06-D3(BJ)": 2.12}, "dipole_e_Å": -0.08}, {"state": "the surface after the step", "is": "a minimum", "bonded_neighbours_Å": {"P2": "Ga5 2.33, Ga4 2.33, Ga14 2.37", "Ga5": "P2 2.33, As17 2.41, As3 2.43"}, "bader_charges_e": {"P2": -0.81, "Ga5": 0.73}, "gap_eV": {"r²SCAN+rVV10": 1.72, "HSE06-D3(BJ)": 2.1}, "band_edges_from_the_vacuum_eV": {"r²SCAN+rVV10": {"highest_filled": -5.49, "lowest_empty": -3.77}, "HSE06-D3(BJ)": {"highest_filled": -5.66, "lowest_empty": -3.56}}, "dipole_e_Å": -0.13}, {"state": "the leaving gas", "is": "a molecule of H₂", "lengths_Å": {"H73–H74": 0.74}, "stiff_vibrations_per_cm": [4429], "bonded_neighbours_Å": {"H73": "H74 0.74", "H74": "H73 0.74"}, "bader_charges_e": {"H73": 0.0, "H74": 0.0}, "homo_lumo_gap_eV": {"r²SCAN+rVV10": 10.91, "HSE06-D3(BJ)": 11.49}}]}, "structures": {"about": "Positions in Å of the reacting groups and the atoms that hold them, with the vacuum along +z. The slab is periodic in its plane, so two bonded atoms may be printed a cell apart. The minima and saddles are r²SCAN+rVV10's.", "the path's start": "P2 4.01 1.56 14.91; As3 7.97 1.13 15.52; Ga4 1.80 2.40 14.81; Ga5 6.20 2.79 15.37; Ga14 3.99 -0.13 13.22; As17 6.05 4.15 13.30; H73 5.93 3.64 16.64; H74 4.13 2.44 13.80", "the saddle": "P2 3.92 1.15 15.39; As3 8.00 1.10 15.51; Ga4 1.98 2.29 14.81; Ga5 6.18 2.58 14.97; Ga14 4.03 -0.01 13.33; As17 5.97 4.17 13.19; H73 5.54 3.29 16.35; H74 4.77 2.51 16.03", "the path's end": "P2 3.99 1.19 15.36; As3 7.97 1.15 15.48; Ga4 2.03 2.32 14.80; Ga5 5.96 2.33 14.81; Ga14 3.99 -0.05 13.34; As17 5.99 4.17 13.25; H73 6.20 4.12 16.90; H74 5.62 3.70 17.12"}, "notes_on_the_results": {"doubts": ["The path's start lies 0.64 eV above the surface before the step. No path up to it was converged, so a higher saddle may lie there."]}, "run_times": ["relaxations with the learned potential PET-MAD and D3(BJ) (74 atoms): 68 s on 8 vCPUs (AMD EPYC).", "search for the step's paths with the learned potential PET-MAD and D3(BJ) (74 atoms): 565 s on 16 vCPUs (AMD EPYC).", "r²SCAN+rVV10 relaxation in our DFT code, with the learned potential PET-MAD choosing the steps, 3 runs (72 to 74 atoms): 93 to 146 s each on 16 vCPUs (AMD EPYC, Intel Xeon).", "r²SCAN+rVV10 single point in our DFT code, with a search for lower electronic states, 7 runs (72 to 74 atoms): 123 to 220 s each on 16 vCPUs (AMD EPYC, AMD EPYC 9755, Intel Xeon).", "r²SCAN+rVV10 search for saddles and their ends in our DFT code, with the learned potential PET-MAD choosing the steps (74 atoms): 571 s on 16 vCPUs (AMD EPYC).", "r²SCAN+rVV10 relaxation of a molecule in our DFT code, with the learned potential PET-MAD choosing the steps (2 atoms): 17 s on 8 vCPUs (AMD EPYC).", "r²SCAN+rVV10 single point of a molecule in our DFT code, with a search for lower electronic states (2 atoms): 18 s on 8 vCPUs (AMD EPYC).", "rev-vdW-DF2 single point of a molecule in our DFT code, with a search for lower electronic states (2 atoms): 12 s on 8 vCPUs (AMD EPYC 9755).", "RPBE single point of a molecule in our DFT code, with a search for lower electronic states (2 atoms): 7 s on 8 vCPUs (AMD EPYC).", "HSE06-D3(BJ) single point of a molecule in our DFT code, with a search for lower electronic states (2 atoms): 11 s on 8 vCPUs (AMD EPYC).", "ωB97M-V single point of a molecule in our DFT code, with a search for lower electronic states (2 atoms): 32 s on 8 vCPUs (AMD EPYC).", "rev-vdW-DF2 single point in our DFT code, with a search for lower electronic states (74 atoms): 173 s on 16 vCPUs (Intel Xeon).", "RPBE single point in our DFT code, with a search for lower electronic states (74 atoms): 70 s on 16 vCPUs (AMD EPYC).", "HSE06-D3(BJ) single point in our DFT code, with a search for lower electronic states (74 atoms): 37 s on one H100.", "ωB97M-V single point in our DFT code, with a search for lower electronic states (74 atoms): 55 s on one H100.", "rev-vdW-DF2 single points on 3 structures in our DFT code, with a search for lower electronic states (74 atoms): 239 s on 16 vCPUs (AMD EPYC).", "RPBE single points on 3 structures in our DFT code, with a search for lower electronic states (74 atoms): 169 s on 16 vCPUs (AMD EPYC).", "HSE06-D3(BJ) single points on 3 structures in our DFT code, with a search for lower electronic states (74 atoms): 69 s on one H100.", "ωB97M-V single points on 3 structures in our DFT code, with a search for lower electronic states (74 atoms): 181 s on one H100.", "r²SCAN+rVV10 force constants by finite differences in our DFT code, 4 runs (72 to 74 atoms): 514 to 1,762 s each on 16 vCPUs (AMD EPYC, AMD EPYC 9755, Intel Xeon).", "r²SCAN+rVV10 force constants by finite differences in our DFT code (2 atoms): 28 s on 8 vCPUs (AMD EPYC)."]}